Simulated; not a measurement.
{"formula": "Hf8Sb2As", "space_group": "C2/m", "property": "Bader charges", "method": {"name": "r²SCAN, with Bader's analysis of the density", "program": "our DFT code", "known_error": "In our tests on over 100 crystals, our DFT code's and VASP's mean charges of an element differed by 0.01 e in the median, and by about 0.3 e at most, in perchlorates, where our DFT code's match a calculation with all the electrons."}, "notes": ["Sites are numbered by element in the order of the structure's list, and are given only where an element's atoms differ by 0.05 e or more.", "A Bader charge is not an oxidation state: in a salt it's usually smaller, and in an alloy it also counts how the atoms share the space.", "Our own script averages the atoms' charges, and gives any maximum of the density on a bond between two like atoms of a non-metal or metalloid to those atoms.", "Electrons between the atoms, as in an electride, count as an atom's unless the density has a maximum there.", "The values leave out spin–orbit coupling."], "values": {"mean_charges_e": {"Hf": 0.63, "Sb": -1.64, "As": -1.71}, "charges_of_unlike_sites_e": {"Hf1": 0.27, "Hf2": 1.01, "Hf3": 0.34, "Hf4": 0.89}, "mean_basin_volumes_Å3": {"Hf": 19.7, "Sb": 29.4, "As": 25.0}}, "structure": {"cell": {"a": 16.542, "b": 3.751, "c": 7.784, "beta": 92.79}, "sites": [["Hf", "4i", 0.0882, 0, 0.5177], ["Hf", "4i", 0.164, 0, 0.0425], ["Hf", "4i", 0.2952, 0, 0.6435], ["Hf", "4i", 0.4794, 0, 0.7604], ["Sb", "4i", 0.3269, 0, 0.2452], ["As", "2a", 0, 0, 0]], "relaxed_in": "r²SCAN", "starting_structure": "a calculated one from the Alexandria database"}, "ground_state": {"method": "r²SCAN", "program": "our DFT code", "energy_above_hull_meV_per_atom": 79, "magnetic_order": "none"}, "run_times": {"this_property": ["Our DFT code, r²SCAN single point with Bader charges (11 atoms, 400 k-points): 48 s on 16 vCPUs (Intel Xeon)."]}}